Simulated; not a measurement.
{"formula": "Sr2MgCrN4", "space_group": "Pmmn", "property": "lattice thermal conductivity", "of": {"temperature_K": 300}, "method": {"name": "harmonic phonons by finite displacements in r²SCAN", "program": "Our DFT code for the forces and phonopy 4.13 for the interpolation, with our own scripts for the force constants and sums", "known_error": "In our tests of r²SCAN, 11 of 136 crystals with a measured structure had an imaginary mode, and in 7 crystals whose lowest mode was at 20i to 73i cm⁻¹, VASP's lay within 9 cm⁻¹ of it."}, "notes": ["Wavevectors q are in the reciprocal axes of the conventional cell.", "The remaining notes are on the crystal's structure and ground state.", "The gap in r²SCAN is typically 20 to 30% too narrow, by our tests."], "structure": {"origin_choice": 2, "cell": {"a": 5.724, "b": 6.939, "c": 6.045}, "sites": [["Sr", "4e", 0.25, 0.0023, 0.2391], ["Mg", "2a", 0.25, 0.25, 0.7896], ["Cr", "2b", 0.25, 0.75, 0.8058], ["N", "4e", 0.25, 0.5346, 0.6554], ["N", "4f", 0.5119, 0.25, 0.0185]], "relaxed_in": "r²SCAN", "starting_structure": "a calculated one from the Alexandria database"}, "values": {"conductivity_W_per_m_K": null}, "ground_state": {"method": "r²SCAN", "program": "our DFT code", "energy_above_hull_meV_per_atom": 49, "magnetic_order": "none"}, "notes_on_the_results": {"notes": ["No conductivity was calculated, since the Boltzmann equation needs every phonon to be real.", "There are imaginary modes at 1 of the 8 wavevectors that were calculated. The lowest calculated mode is 56i cm⁻¹ at q = (0, 0, 1/2). It has 49% of its kinetic energy on Sr, 22% on N, 19% on Cr and 10% on Mg, and moves the atoms mostly along b. So the crystal would distort at 0 K, unless zero-point motion prevents it. Heat can make such a structure stable, which harmonic phonons can't show."]}, "run_times": {"this_property": ["Our DFT code, r²SCAN single point (16 atoms, 128 k-points): 22 s on 4 vCPUs (AMD EPYC).", "Our DFT code, r²SCAN single point, 66 runs: from 11 s (16 atoms, 128 k-points) to 35 s (32 atoms, 4×4×4 k-mesh) on 16 vCPUs (AMD EPYC), summing to 28 min.", "Our DFT code, r²SCAN DFPT permittivity and Born charges with their ground state (16 atoms, 96 k-points, further k-points of its own for the field's response): 33 s on 16 vCPUs (AMD EPYC).", "phonopy, phonon spectrum and thermal properties from given force constants (16 atoms): 4 s on 4 vCPUs (AMD EPYC).", "phonopy, phonon density of states from given force constants (16 atoms): 3 s on 4 vCPUs (AMD EPYC).", "Together these used 7.8 vCPU-hours."]}}